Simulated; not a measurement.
{"formula": "MgNi2(PO4)2", "space_group": "C2/c", "property": "electric field gradients and quadrupole couplings", "method": {"name": "r²SCAN+U (U = 2.4 eV on Ni)", "program": "our DFT code", "known_error": "In our tests on 74 crystals, none a known magnet or with a U, 83 quadrupole couplings lay typically 10% from the measured ones, but small ones can be far off, and in four salts with nearly degenerate d orbitals Fe's Mössbauer splittings were mostly 1.6 to 3 times too large."}, "notes": ["The gradients are for atoms at rest. Vzz is the tensor's principal value of largest size. A coupling is the size of eQVzz/h, for the isotope's tabulated quadrupole moment Q (Stone, IAEA, INDC(NDS)-0833, 2021). A site's number counts its element's sites in the structure's order.", "The gradients are those of the magnetic state, whose order, uneven filling of the orbitals or slight distortion can give a site a gradient or an asymmetry that the structure's symmetry forbids. Where it makes a site's atoms differ, the largest is given. An NQR line leaves out the hyperfine field of that order, which would split it.", "The remaining notes are on the crystal's structure and ground state.", "In our tests on oxides of divalent Mn or Ni, the gap in r²SCAN with a U was mostly too narrow, by up to 1.8 eV.", "r²SCAN+U can choose the wrong magnetic order, or give one to a crystal that really has none."], "caution": "Some of these results are doubtful; see the notes after them.", "values": {"sites": {"Mg": {"Vzz_1e21_V_per_m2": 1.27, "asymmetry": 0.33, "Vzz_axis": "at 65° to its shortest bond (to O)", "isotope": "25Mg", "quadrupole_coupling_size_MHz": 6.1, "highest_NQR_line_MHz": 1.79}, "Ni1": {"Vzz_1e21_V_per_m2": 11.0, "asymmetry": 0.41, "isotope": "61Ni", "quadrupole_coupling_size_MHz": 43.2, "highest_NQR_line_MHz": 22.2}, "Ni2": {"Vzz_1e21_V_per_m2": -5.69, "asymmetry": 0.68, "isotope": "61Ni", "quadrupole_coupling_size_MHz": 22.3, "highest_NQR_line_MHz": 12.0}, "Ni3": {"Vzz_1e21_V_per_m2": 9.14, "asymmetry": 0.39, "isotope": "61Ni", "quadrupole_coupling_size_MHz": 35.8, "highest_NQR_line_MHz": 18.3}, "P1": {"Vzz_1e21_V_per_m2": -1.34, "asymmetry": 0.12}, "P2": {"Vzz_1e21_V_per_m2": 1.52, "asymmetry": 0.45}, "O1": {"Vzz_1e21_V_per_m2": 8.16, "asymmetry": 0.65, "isotope": "17O", "quadrupole_coupling_size_MHz": 5.05, "highest_NQR_line_MHz": 1.41}, "O2": {"Vzz_1e21_V_per_m2": 8.77, "asymmetry": 0.39, "isotope": "17O", "quadrupole_coupling_size_MHz": 5.43, "highest_NQR_line_MHz": 1.58}, "O3": {"Vzz_1e21_V_per_m2": 8.28, "asymmetry": 0.96, "isotope": "17O", "quadrupole_coupling_size_MHz": 5.12, "highest_NQR_line_MHz": 1.36}, "O4": {"Vzz_1e21_V_per_m2": 8.82, "asymmetry": 0.56, "isotope": "17O", "quadrupole_coupling_size_MHz": 5.46, "highest_NQR_line_MHz": 1.55}, "O5": {"Vzz_1e21_V_per_m2": 8.78, "asymmetry": 0.84, "isotope": "17O", "quadrupole_coupling_size_MHz": 5.44, "highest_NQR_line_MHz": 1.48}, "O6": {"Vzz_1e21_V_per_m2": 8.67, "asymmetry": 0.61, "isotope": "17O", "quadrupole_coupling_size_MHz": 5.37, "highest_NQR_line_MHz": 1.51}, "O7": {"Vzz_1e21_V_per_m2": 9.77, "asymmetry": 0.75, "isotope": "17O", "quadrupole_coupling_size_MHz": 6.05, "highest_NQR_line_MHz": 1.67}, "O8": {"Vzz_1e21_V_per_m2": 7.98, "asymmetry": 0.84, "isotope": "17O", "quadrupole_coupling_size_MHz": 4.94, "highest_NQR_line_MHz": 1.34}}}, "structure": {"cell": {"a": 15.825, "b": 4.767, "c": 16.877, "beta": 117.7}, "sites": [["Mg", "8f", 0.1686, 0.1596, 0.1605], ["Ni", "4c", 0.25, 0.25, 0], ["Ni", "4e", 0, 0.099, 0.25], ["Ni", "8f", 0.0902, 0.1932, 0.4623], ["P", "8f", 0.0234, 0.3005, 0.6168], ["P", "8f", 0.218, 0.2168, 0.3677], ["O", "8f", 0.0398, 0.3775, 0.1204], ["O", "8f", 0.065, 0.1685, 0.7098], ["O", "8f", 0.0846, 0.2445, 0.9407], ["O", "8f", 0.0784, 0.1546, 0.5732], ["O", "8f", 0.1148, 0.2245, 0.3544], ["O", "8f", 0.2255, 0.3336, 0.2868], ["O", "8f", 0.2249, 0.0943, 0.5499], ["O", "8f", 0.2402, 0.4191, 0.1092]], "relaxed_in": "r²SCAN+U (U = 2.4 eV on Ni)", "starting_structure": "a calculated one from the Materials Project"}, "ground_state": {"method": "r²SCAN+U", "program": "our DFT code", "energy_above_hull_meV_per_atom": 37, "magnetic_order": "antiferromagnetic"}, "notes_on_the_results": {"notes": ["The gradient at Ni1, Ni2 and Ni3 is less sure than the known error says. In our repeats of gradients over 0.3 × 10²¹ V/m² that passed our other checks, our DFT code's and VASP's sizes differed by over a quarter at 17 of 48 sites of Ni and 12 of 44 of Ir, against 4% of all others.", "Where the asymmetry is near 1, Vzz's sign and axis say little.", "The remaining notes are on the crystal's structure and ground state.", "The crystal's relaxation moved far from the starting structure.", "The electrons with a U may settle in several states, and this is the lowest that a search found in this cell."]}, "run_times": {"this_property": ["Our DFT code, r²SCAN+U single point with electric field gradients (104 atoms, 60 k-points, spin-polarised): 15 min on 32 vCPUs (Intel Xeon)."]}}